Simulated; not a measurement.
{"formula": "MgCd3Te4", "space_group": "P-43m", "property": "barrier to an ion's migration", "of": {"ion": "Mg", "charge": 2, "mechanism": "vacancy", "path": "the easiest"}, "method": {"name": "HSE06 in a supercell, on paths from nudged elastic bands in the learned potential PET-MAD", "program": "The DFT code, with UPET 0.3.1 and ASE 3.30 for the paths", "known_error": "In our tests on 21 barriers of charged defects in insulators, nearly all of them vacancies, HSE06 missed the measured one by 0.16 eV on average and was too low in 17, where r²SCAN missed by 0.13 eV."}, "notes": ["The barrier is the least energy, above the lowest form of one isolated vacancy, at which the hops that were found join into an endless path. The energy to make the vacancy, its binding to other defects, and zero-point motion are left out.", "The potential's own values and the size corrections come from structures that the learned potential PET-MAD relaxed and DFT didn't. The potential was trained on r²SCAN, and has no notion of charge.", "Each energy has its own size correction, for the strain between the defect and its periodic copies, which the potential finds in a cell of 256 atoms. By a sum over point charges, the charge's interaction with its copies makes the barrier too high by about 1.8 eV divided by the static permittivity, which wasn't calculated.", "HSE06 samples the supercell's whole zone with one special k-point.", "The search follows a limited number of forms and hops, and can miss a lower path.", "Fixed settings of the search for hops, unless a run says otherwise: BFGS relaxes the defect's forms to 0.015 eV/Å or for 150 steps, whichever comes first. A band starts with 5 to 9 images between its ends, and has springs of 1 eV/Å² and the improved tangent. FIRE moves it to 0.3 eV/Å or for 25 steps, and then, with its top image climbing and looser limits for the others, to 0.04 eV/Å or for 80 steps. A band that passes a resting place is split there. A top image that hasn't settled is then moved on its own, by BFGS. A hop is given up if its ends relax to other places, if over 0.12 eV/Å is left on its top image, or if an atom jumps over 2.2 Å between images. In a larger cell BFGS relaxes each form and saddle to 0.01 eV/Å or for 110 steps, with a saddle kept from moving along its band. Any band still running 120 minutes into the search is stopped, and so is any relaxation at 180 minutes.", "Fixed settings of DFT's correction of a hop: it takes up to 10 quasi-Newton steps, which start from the potential's force constants and move no atom over 0.2 Å. They end once the next is predicted to change the energy by under 0.02 eV, or 0.06 after the last that is allowed, and that change is added. A saddle whose first forces reach 0.15 eV/Å (rms) is also tested by a step off it, if any step is left. HSE06 takes its own such steps after the semilocal functional's, from that one's geometry and force constants wherever it has settled the cell.", "The values leave out spin–orbit coupling.", "The remaining notes are on the crystal's structure and ground state.", "The gap in r²SCAN+rVV10 is typically 20 to 30% too narrow, by our tests.", "With spin–orbit coupling a gap in r²SCAN+rVV10 is usually too narrow, so it needn't be nearer the real one than the gap without."], "caution": "Some of these results are doubtful; see the notes after them.", "values": {"barrier_by_its_own_sites_alone_eV": 1.36, "path_crosses_the_crystal": "in all three directions", "hops_calculated_in_DFT": [{"between": "two Mg sites", "length_Å": 6.5, "direction": "along ⟨100⟩", "saddle_above_the_lowest_form_eV": 1.36}], "neighbours_of_the_moving_ion": {"at_the_limiting_saddle": "3 Te at 2.68 to 2.95 Å and 4 Cd at 3.32 to 3.79 Å", "nearest_other_atom_there": "Te at 3.60 Å", "nearest_Te_there_had_they_not_moved": "2.41 to 3.18 Å", "nearest_Te_when_it_is_on_its_lattice_site": "4 at 2.78 Å"}, "size_correction_in_the_barrier_eV": -0.2, "by_the_learned_potential_alone": {"barrier_by_its_own_sites_alone_eV": 1.43, "energies_along_the_limiting_hop_without_size_correction_eV": [0.0, 0.2, 1.11, 1.63, 1.54, 1.54, 1.63, 1.31, 0.54, 0.1, 0.0], "limiting_hop_bows_by_Å": 0.5}}, "structure": {"cell": {"a": 6.496}, "sites": [["Mg", "1a", 0, 0, 0], ["Cd", "3c", 0, 0.5, 0.5], ["Te", "4e", 0.2472, 0.2472, 0.2472]], "relaxed_in": "r²SCAN+rVV10", "starting_structure": "an ordered model of a disordered alloy, made by putting other elements into a structure from the Materials Project or the Crystallography Open Database and relaxing it with the learned potential PET-OMat"}, "ground_state": {"method": "r²SCAN+rVV10", "program": "dft", "energy_above_hull_meV_per_atom": 2, "magnetic_order": "none"}, "notes_on_the_results": {"notes": ["Only hops between Mg's own sites were tried, and the limiting one is 6.50 Å long, while Cd has like sites 4.59 Å from them. A path by way of those is probably lower, so this needn't be Mg's real barrier. In three zinc-blende alloys, an ion's barrier by such long hops was 1.7 to 2.3 times that by short ones, at a composition where it had most of the sites.", "The supercell has 64 atoms and repeats every 13.0 Å, with the crystal's lattice held. The vacancy is made by removing Mg²⁺, against a uniform background charge, so no polaron goes with it. The lattice is r²SCAN+rVV10's, and HSE06's own could give another barrier. Nothing is added to HSE06 for the dispersion forces that the ground state's method has. The potential has no notion of charge, so its own energies may be those of another charge.", "For the vacancy, DFT's energy is that of a structure which the potential relaxed and DFT didn't, since DFT's forces on it were already small.", "In the potential, and before any correction for the cell's size, the limiting hop has a resting place on the way, 0.09 eV below the saddle.", "For comparison, r²SCAN+rVV10 by the DFT code puts the limiting saddle 1.30 eV above the same form of the vacancy, with the same correction for the cell's size, where HSE06 has 1.36. The semilocal functional's forces were already small for the vacancy, which it left as the potential had relaxed it.", "On the vacancy as the potential had relaxed it, HSE06 found forces of 0.05 eV/Å (rms), so small that the gain from relaxing was only estimated. On the saddle as r²SCAN+rVV10 had relaxed it, HSE06 found forces of 0.03 eV/Å (rms), so small that the gain from relaxing was only estimated.", "In the supercell the potential has 1.63 eV for the saddle that limits its own easiest path, and on the same structures, with no atom moved, a second potential, PET-OMat, has 1.41 eV."]}, "run_times": {"this_property": ["HSE06 single point (8 atoms, 3×3×3 k-mesh): 8 s on 16 vCPUs (AMD EPYC).", "HSE06 single point, 2 runs (63 atoms, 1 k-point, charged cell): 76 to 77 s each on 32 vCPUs (AMD EPYC).", "The learned potential PET-MAD, relaxations and nudged elastic bands for a vacancy's hops (63 atoms, at least 2 paths, minima and saddles relaxed again with 255 atoms): 3.7 min on 16 vCPUs (AMD EPYC).", "The learned potential PET-MAD, finite-difference Hessian to precondition DFT's steps, 2 runs (63 atoms): 40 to 42 s each on 4 vCPUs (AMD EPYC).", "r²SCAN+rVV10 single point, 3 runs (63 atoms, 1 k-point, charged cell): 19 to 23 s each on 16 vCPUs (AMD EPYC), summing to 61 s.", "Together these used 2.7 vCPU-hours."]}}